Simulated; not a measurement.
{"formula": "Ca2In6Ga", "space_group": "Cmmm", "property": "orbital make-up of the electronic states", "method": {"name": "r²SCAN, with Löwdin's projections of the states", "program": "our DFT code", "known_error": "In our tests on 61 crystals, our DFT code and VASP agreed within 0.05 eV on a centre and 1 point on a share nine times in ten, but another choice of orbitals often changes a share by 10 to 60% of itself, and typically moves a centre by 0.1 eV, or by 0.3 for an early metal's d and 0.7 for a metal's p."}, "notes": ["Our DFT code projects the states on free atoms' orbitals, made orthogonal by Löwdin's method, and our own script averages over energy, so counts and shares are approximate.", "A shell's centre is the mean energy of the middle 80% of its filled states, over all its element's atoms, and its marks are the means around their 10% and 90% points. Its count includes its share of the bonds, so a formally empty shell has one too.", "Energies are from the Fermi level, and states are counted down to −17 eV. A shell may have gaps between its marks, so its centre is a mean and needn't be a level. Weight in a distant band can pull a mark far out, and the centre too.", "Densities of states are of both spins, and are converged to about 5%, except beside narrow peaks and in dips. Those at the Fermi level are averaged over about 0.1 eV, so beside a steep edge they take in its tail.", "The rest of the states lies in shells that aren't named, such as most elements' outer s, or in no orbital, as between the atoms. Most metals' empty p shells aren't projected on, so their neighbours' counts and shares take in part of that weight.", "The empty d shell of Ca is projected on for the shares, and not for the counts.", "The d shell of Ca is wide enough to take in part of the neighbours' states, so its weight at the Fermi level can be too high.", "These states are calculated without spin–orbit coupling, which would split In 5p."], "values": {"filled_shells": {"In 5s": {"electrons_per_atom": 1.2, "centre_eV": -5.6, "lower_mark_eV": -8.3, "upper_mark_eV": -1.8}, "In 5p": {"electrons_per_atom": 2.2, "centre_eV": -2.89, "lower_mark_eV": -6.9, "upper_mark_eV": -0.5}, "Ga 4s": {"electrons_per_atom": 1.6, "centre_eV": -4.46, "lower_mark_eV": -8.2, "upper_mark_eV": -1.0}, "Ga 4p": {"electrons_per_atom": 1.4, "centre_eV": -3.5, "lower_mark_eV": -7.8, "upper_mark_eV": -0.5}}, "states_at_the_fermi_level_per_eV_per_atom": 0.45, "mean_states_per_eV_per_atom_in_ranges_from_the_fermi_level": {"−1.5 to 0 eV": 0.41, "−0.3 to 0 eV": 0.47, "0 to 0.3 eV": 0.42, "0 to 1.5 eV": 0.45}, "shares_at_the_fermi_level_percent": {"In 5p": 51, "Ca 3d": 19, "In 5s": 15, "Ga 4p": 9, "Ga 4s": 2, "the rest": 5}, "states_at_the_fermi_level_per_eV_per_atom_of_its_element": {"Ca 3d": 0.39, "In 5s": 0.1, "In 5p": 0.34, "Ga 4s": 0.063, "Ga 4p": 0.35}}, "structure": {"cell": {"a": 8.756, "b": 15.085, "c": 3.551}, "sites": [["Ca", "4i", 0, 0.3331, 0], ["In", "4h", 0.3302, 0, 0.5], ["In", "8q", 0.1647, 0.1646, 0.5], ["Ga", "2a", 0, 0, 0]], "relaxed_in": "r²SCAN", "starting_structure": "a calculated one from the Alexandria database"}, "ground_state": {"method": "r²SCAN", "program": "our DFT code", "energy_above_hull_meV_per_atom": 132, "magnetic_order": "none"}, "notes_on_the_results": {"notes": ["Within 1.5 eV of the Fermi level the density of states, per eV and atom and averaged over about 0.1 eV, is highest (0.55) at +0.90 eV. Within 1.5 eV of the Fermi level it is lowest (0.34) at −1.20 eV.", "The remaining notes are on the crystal's structure and ground state.", "The crystal's structure is within 0.1 Å of space group P6/mmm."]}, "run_times": {"this_property": ["Our DFT code, r²SCAN single point with density of states, 2 runs (9 atoms, 250 k-points, 1,539-point k-mesh for the density of states): 19 to 21 s each on 16 vCPUs (AMD EPYC).", "Of these, the runs added for the analysis of the shells (methods run: r²SCAN) used 5.6 vCPU-minutes.", "Of these, the runs added for the analysis of the Fermi level (methods run: r²SCAN) used 5.1 vCPU-minutes.", "A calculation may also rest on runs that weren't added for it."]}}